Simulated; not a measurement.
{"formula": "Mn3(BO3)2", "space_group": "Pnnm", "property": "orbital make-up of the electronic states", "method": {"name": "r²SCAN+U (U = 1.7 eV on Mn), with Löwdin's projections of the states", "program": "our DFT code", "known_error": "In our tests on eleven compounds of Cr to Ni, VASP's U, which acts on other orbitals than our DFT code's, gave the d states 1 to 9 points more of the valence edge, in one made the lowest empty state another band's, and moved the d states' centre up by up to 0.4 eV and the anion's p down by up to 0.6 in the five where those were compared, while another choice of orbitals often changes a share by 10 to 60% of itself."}, "notes": ["Our DFT code projects the states on free atoms' orbitals, made orthogonal by Löwdin's method, and our own script averages over energy, so counts and shares are approximate.", "A shell's centre is the mean energy of the middle 80% of its filled states, over all its element's atoms, and its marks are the means around their 10% and 90% points. Its count includes its share of the bonds, so a formally empty shell has one too.", "What a shell has below the lowest energy that is counted, as in the 2s bands of N, O and F, is left out, so its count can be short.", "Energies are from the valence-band top, and states are counted down to −12 eV. A shell may have gaps between its marks, so its centre is a mean and needn't be a level. Weight in a distant band can pull a mark far out, and the centre too.", "The U lowers the filled states of the shell that it acts on and raises the empty ones, so these figures depend on its size.", "The shares of the highest filled and the lowest empty state are means over any states that are degenerate with them. Those within 0.3 eV can differ, since a flatter band nearby can outweigh that state.", "The remaining notes are on the crystal's structure and ground state.", "A non-collinear magnetic order, of which none was calculated, may be lower.", "In our tests on oxides of divalent Mn or Ni, the gap in r²SCAN with a U was mostly too narrow, by up to 1.8 eV.", "r²SCAN+U can choose the wrong magnetic order, or give one to a crystal that really has none."], "caution": "Some of these results are doubtful; see the notes after them.", "structure": {"cell": {"a": 4.653, "b": 5.694, "c": 8.73}, "sites": [["Mn", "2a", 0, 0, 0], ["Mn", "4f", 0, 0.5, 0.1885], ["B", "4g", 0.4614, 0.2575, 0], ["O", "4g", 0.253, 0.6817, 0], ["O", "8h", 0.1886, 0.7129, 0.3653]], "relaxed_in": "r²SCAN+U (U = 1.7 eV on Mn)", "starting_structure": "a measured one from the Crystallography Open Database"}, "values": {"filled_shells": {"Mn 3d": {"electrons_per_atom": 5.2, "centre_eV": -2.43, "lower_mark_eV": -5.0, "upper_mark_eV": -0.5}, "B 2p": {"electrons_per_atom": 1.0, "centre_eV": -6.06, "lower_mark_eV": -7.2, "upper_mark_eV": -3.2}, "O 2p": {"electrons_per_atom": 5.1, "centre_eV": -4.35, "lower_mark_eV": -7.1, "upper_mark_eV": -1.4}}, "shares_within_0.3_eV_of_the_valence_band_top_percent": {"Mn 3d": 48, "O 2p": 48, "B 2p": 1, "the rest": 3}, "shares_within_0.3_eV_of_the_conduction_band_bottom_percent": {"Mn 3d": 10, "O 2p": 3, "the rest": 87}, "shares_of_the_highest_filled_state_percent": {"O 2p": 51, "Mn 3d": 47, "the rest": 2}, "shares_of_the_lowest_empty_state_percent": {"Mn 3d": 8, "O 2p": 1, "the rest": 91}}, "ground_state": {"method": "r²SCAN+U", "program": "our DFT code", "energy_above_hull_meV_per_atom": 0, "magnetic_order": "antiferromagnetic", "kind_of_order_is_decided_in_this_method": false}, "notes_on_the_results": {"notes": ["The rest of the states lies in shells that aren't named, such as most elements' outer s, or in no orbital, as between the atoms. At the conduction-band bottom it is so large that the named shells are a poor description. Most metals' empty p shells aren't projected on, so their neighbours' counts and shares take in part of that weight.", "The remaining notes are on the crystal's structure and ground state.", "The magnetic order is undecided, since the lowest states are too close to rank with confidence.", "The gap depends on the order: in r²SCAN+U and on the same k-points, another state, with a net moment of 5.0 μB per formula unit, has a gap that is 0.17 eV narrower."]}, "run_times": {"this_property": ["Our DFT code, r²SCAN+U single point with density of states (22 atoms, 90 k-points, 840-point k-mesh for the density of states, spin-polarised): 3.6 min on 16 vCPUs (AMD EPYC)."]}}